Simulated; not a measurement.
{"formula": "Y2RhIr3Ga4", "space_group": "P-4m2", "property": "Bader charges", "method": {"name": "r²SCAN, with Bader's analysis of the density", "program": "our DFT code", "known_error": "In our tests on over 100 crystals, our DFT code's and VASP's mean charges of an element differed by 0.01 e in the median, and by about 0.3 e at most, in perchlorates, where our DFT code's match a calculation with all the electrons."}, "notes": ["Sites are numbered by element in the order of the structure's list, and are given only where an element's atoms differ by 0.05 e or more.", "A Bader charge is not an oxidation state: in a salt it's usually smaller, and in an alloy it also counts how the atoms share the space.", "Our own script averages the atoms' charges, and gives any maximum of the density on a bond between two like atoms of a non-metal or metalloid to those atoms.", "Electrons between the atoms, as in an electride, count as an atom's unless the density has a maximum there.", "The values leave out spin–orbit coupling."], "structure": {"cell": {"a": 4.223, "c": 10.036}, "sites": [["Y", "2g", 0, 0.5, 0.2366], ["Rh", "1a", 0, 0, 0], ["Ir", "1b", 0.5, 0.5, 0], ["Ir", "2g", 0, 0.5, 0.6325], ["Ga", "1c", 0.5, 0.5, 0.5], ["Ga", "1d", 0, 0, 0.5], ["Ga", "2g", 0, 0.5, 0.8746]], "relaxed_in": "r²SCAN", "starting_structure": "a calculated one from the Alexandria database"}, "values": {"mean_charges_e": {"Y": 1.87, "Rh": -0.81, "Ir": -1.52, "Ga": 0.41}, "charges_of_unlike_sites_e": {"Ir1": -1.28, "Ir2": -1.63, "Ga1": 0.48, "Ga2": 0.48, "Ga3": 0.33}, "mean_basin_volumes_Å3": {"Y": 15.3, "Rh": 19.3, "Ir": 25.0, "Ga": 13.5}}, "ground_state": {"method": "r²SCAN", "program": "our DFT code", "energy_above_hull_meV_per_atom": 9, "magnetic_order": "none"}, "run_times": {"this_property": ["Our DFT code, r²SCAN single point with Bader charges (10 atoms, 486 k-points): 49 s on 4 vCPUs (AMD EPYC)."]}}